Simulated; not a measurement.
{"formula": "InV3O9", "space_group": "C2/c", "property": "Seebeck coefficient against doping and temperature", "of": {"carriers": "holes"}, "method": {"name": "Boltzmann equation at a constant relaxation time, on r²SCAN's bands with spin–orbit coupling", "program": "The DFT code and BoltzTraP2 26.3.1", "known_error": "In our only tests with gaps over 1 eV in r²SCAN, on three oxides and TiCoSb, whose gaps reach 2.2 eV, it fell short of all 14 measured coefficients, typically by a third. Our checks add no k-points between the lines that a note describes, so a value can occasionally be off by several times what they show, above all where many bands cross near an edge, as in a supercell."}, "notes": ["Each mass is that of one parabolic band with as many holes and the same conductivity or Seebeck coefficient.", "The values without an axis are for grains of all orientations side by side. In so low a symmetry the axes are the conductivity's principal ones, which are found anew at each doping and temperature.", "While one sign of carrier conducts, the coefficient depends on how the relaxation time changes with energy, and not on its length. The second set of values has scattering in proportion to the density of states, which in doped crystals missed measurements by more, nearly always falling short, and sometimes had the wrong sign.", "Doping only moves the Fermi level in the static crystal's bands, which is crude at 10²¹ per cm³. Phonon drag and polarons are left out, and whether the crystal can be so doped or so heated isn't calculated.", "The remaining notes are on the crystal's structure and ground state.", "In our tests on thirteen oxides of pentavalent V, the gap in r²SCAN was from 13% narrower than the measured one to 30% wider, and more often wider."], "caution": "Some of these results are doubtful; see the notes after them.", "values": {"net_doping_per_cm3": [1e+18, 1e+19, 1e+20, 1e+21], "seebeck_coefficient_microvolt_per_K": {"300 K": [752, 554, 355, 156], "600 K": [817, 619, 420, 224], "900 K": [860, 662, 464, 267]}, "seebeck_coefficient_with_scattering_by_density_of_states_microvolt_per_K": {"300 K": [729, 531, 333, 142], "600 K": [800, 602, 404, 208], "900 K": [846, 648, 450, 254]}, "seebeck_coefficient_by_axis_microvolt_per_K": {"best conducting": {"300 K": [758, 560, 361, 160], "600 K": [809, 611, 412, null], "900 K": [null, null, null, null]}, "second": {"300 K": [734, 536, 338, 142], "600 K": [819, 620, 422, 229], "900 K": [875, 677, 479, 284]}, "third": {"300 K": [761, 562, 363, 162], "600 K": [839, 640, 442, 248], "900 K": [885, 687, 489, 292]}}, "conductivity_over_relaxation_time_1e18_per_ohm_m_s": {"300 K": [0.0025, 0.025, 0.24, 2.1], "600 K": [0.0015, 0.015, 0.15, 1.4], "900 K": [0.0012, 0.012, 0.12, 1.1]}, "conductivity_over_relaxation_time_by_axis_1e18_per_ohm_m_s": {"best conducting": {"300 K": [0.0043, 0.043, 0.42, 3.8], "600 K": [0.0027, 0.026, 0.26, null], "900 K": [null, null, null, null]}, "second": {"300 K": [0.0019, 0.019, 0.18, 1.5], "600 K": [0.0011, 0.011, 0.11, 0.98], "900 K": [0.00086, 0.0086, 0.085, 0.81]}, "third": {"300 K": [0.0013, 0.013, 0.12, 1.1], "600 K": [0.00088, 0.0088, 0.087, 0.82], "900 K": [0.00074, 0.0074, 0.074, 0.72]}}, "fermi_level_below_the_valence_band_top_eV": {"300 K": [-0.18, -0.12, -0.06, 0.01], "600 K": [-0.41, -0.29, -0.17, -0.04], "900 K": [-0.65, -0.47, -0.29, -0.11]}, "conductivity_mass_in_electron_masses": {"300 K": [11, 11, 12, 13], "600 K": [18, 18, 18, 20], "900 K": [24, 24, 24, 26]}, "seebeck_mass_in_electron_masses": {"300 K": [7.4, 7.4, 7.3, 6.5], "600 K": [6.1, 6.1, 6.1, 5.9], "900 K": [5.7, 5.7, 5.7, 5.6]}, "highest_power_factor_over_relaxation_time_1e10_W_per_m_K2_s": {"300 K": 5.5, "600 K": 7.1, "900 K": 7.9}, "doping_at_that_power_factor_per_cm3": {"300 K": 7e+20, "600 K": 1e+21, "900 K": 1e+21}, "seebeck_coefficient_at_that_power_factor_microvolt_per_K": {"300 K": 193, "600 K": 224, "900 K": 267}, "gap_of_these_bands_eV": 3.06}, "structure": {"cell": {"a": 14.443, "b": 7.193, "c": 10.341, "beta": 125.92}, "sites": [["In", "4c", 0.25, 0.25, 0], ["V", "4e", 0, 0.4651, 0.25], ["V", "8f", 0.1159, 0.1016, 0.1773], ["O", "4a", 0, 0, 0], ["O", "8f", 0.0692, 0.3217, 0.193], ["O", "8f", 0.0967, 0.4039, 0.9025], ["O", "8f", 0.1534, 0.0296, 0.8324], ["O", "8f", 0.2252, 0.1266, 0.1666]], "relaxed_in": "r²SCAN", "starting_structure": "a calculated one from the Alexandria database"}, "ground_state": {"method": "r²SCAN", "program": "dft", "energy_above_hull_meV_per_atom": 2, "magnetic_order": "none"}, "notes_on_the_results": {"notes": ["The holes are so heavy that they may hop rather than move in bands, which the calculation assumes.", "The bands have a gap of 3.06 eV, against a gap of 3.06 eV without spin–orbit coupling.", "Within 0.3 eV of their top, the valence bands have maxima at Γ (one valley), at the zone-boundary point k = (1, 0, 0) (one valley, 0.01 eV lower), at the zone-boundary point k = (1, 0, 0) (one valley, 0.08 eV lower), at Γ (one valley, 0.09 eV lower) and further off at other points. Here k is in the reciprocal axes of the conventional cell. Valleys with a barrier of under 15 meV between them count as one. Where two bands cross, the interpolation can make the crossing look like a valley.", "The sums count the calculated bands' states within 1.2 eV of the band edges, with BoltzTraP2's limit on the Fermi function's argument (fd._FD_XMAX) set to 60. For the second set, our script finds the mean squared velocity at each energy in bins of 0.005 meV, on up to eight randomly shifted k-meshes.", "BoltzTraP2 interpolated the bands from 276 k-points that symmetry leaves distinct, and misses further points near the edges by about 2 meV. The crystal's lattice planes lie up to 8.4 Å apart, so each k-point near a band edge was put on a line of 16 across the zone, at right angles to those planes. As a check, the sums were repeated with lines of half as many, and with a Fourier series that is smoother from one line to the next, each time with other random shifts. That changes the given tables of Seebeck coefficients and conductivities by 5% or less, with a coefficient's size taken as at least 86 μV/K and at most 500. Any that it changes by over 5%, or doesn't give, is null, as is an axis's coefficient wherever its conductivity is. So is any mass or power factor that rests on one, or itself changes by over 10%, or whose best doping isn't settled.", "The highest power factor is sought among the dopings of 10¹⁷ to 10²¹ per cm³ that give the coefficient the carriers' own sign, and leave the Fermi level within 0.5 eV of the gap. At 600 and 900 K it is still rising at one of those limits."]}, "run_times": {"this_property": ["r²SCAN+SOC single point with band energies, 2 runs (26 atoms, 24 k-points): 34 s (bands at 32 k-points) and 52 s (bands at 65 k-points) on 16 vCPUs (AMD EPYC).", "r²SCAN+SOC single point with band energies, 2 runs (26 atoms, 24 k-points): 3.0 min (bands at 110 k-points) and 3.3 min (bands at 111 k-points) on 16 vCPUs (Intel Xeon).", "BoltzTraP2, band interpolation and Boltzmann transport, 3 runs (26 atoms, 25 bands): from 20 s to 33 s (both of those: 276 irreducible k-points) on 4 vCPUs (AMD EPYC), summing to 80 s.", "BoltzTraP2, band interpolation and search for valleys (26 atoms, 25 bands, 61 irreducible k-points): 3 s on 4 vCPUs (AMD EPYC).", "Together these used 2.1 vCPU-hours."]}}